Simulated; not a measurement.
{"formula": "RbAs", "space_group": "P2_12_12_1", "property": "phonon spectrum", "method": {"name": "harmonic phonons by finite displacements in r²SCAN+rVV10", "program": "The DFT code for the forces and phonopy 4.13 for the dynamical matrices, with our own scripts for the force constants, their interpolation and the sums", "known_error": "In our tests of r²SCAN on insulators without moments, the highest optical frequency at Γ, without any longitudinal shift, was typically 1.3% from the measured one (91 crystals) and the entropy at 298 K 1.2% (62), with nine in ten within about 6 and 4%, but one soft polar mode was 30% too low. Those tests had phonopy's usual interpolation, and not this one, which hasn't been tested against measurement. It's least sure for the softest sound waves, which it can make too stiff or too soft, and so for the displacements, above all in layers, chains or molecules."}, "notes": ["The force constants are from frozen waves at 8 distinct wavevectors, on a superlattice that is at least 13 Å across.", "The LO–TO splitting is from Born charges and ε∞ found by perturbation theory with r²SCAN.", "The optical frequencies at Γ are without the shift of the longitudinal modes.", "The sums over the modes are given whether or not the crystal survives to each temperature, and leave out anharmonicity and thermal expansion.", "An instability between the calculated wavevectors could be missed, as could a weak one to a uniform strain.", "The Debye temperature is that of a Debye spectrum with the same mean frequency, and can lie far from the usual one, which rests on the sound waves.", "Wavevectors q are in the reciprocal axes of the conventional cell."], "caution": "The crystal's structure or ground state is in some doubt; see the notes after the results.", "structure": {"cell": {"a": 6.56, "b": 6.88, "c": 11.98}, "sites": [["Rb", "4a", 0.0959, 0.1122, 0.4153], ["Rb", "4a", 0.1723, 0.3378, 0.78], ["As", "4a", 0.0913, 0.5727, 0.5286], ["As", "4a", 0.1738, 0.1811, 0.1086]], "relaxed_in": "r²SCAN+rVV10", "starting_structure": "a measured one from the Crystallography Open Database"}, "values": {"has_imaginary_modes": false, "highest_frequency_cm-1": 212, "optical_frequencies_at_gamma_cm-1": [26, 30, 40, 41, 44, 56, 57, 59, 61, 61, 65, 66, 66, 70, 76, 79, 80, 83, 83, 87, 87, 88, 94, 94, 98, 100, 102, 113, 118, 122, 124, 134, 135, 138, 139, 140, 143, 189, 189, 198, 198, 202, 203, 209, 209], "highest_longitudinal_frequency_at_gamma_cm-1": 211, "frequencies_at_zone_boundary_cm-1": {"q = (0, 0, 1/2)": [17, 17, 24, 24, 30, 30, 43, 43, 56, 56, 59, 59, 62, 62, 66, 66, 73, 73, 79, 79, 83, 83, 87, 87, 90, 90, 97, 97, 109, 109, 116, 116, 123, 123, 135, 135, 140, 140, 143, 143, 189, 189, 198, 198, 203, 203, 210, 210], "q = (0, 1/2, 1/2)": [19, 19, 35, 35, 36, 36, 45, 45, 55, 55, 58, 58, 68, 68, 71, 71, 76, 76, 77, 77, 80, 80, 83, 83, 89, 89, 98, 98, 99, 99, 118, 118, 122, 122, 135, 135, 140, 140, 143, 143, 189, 189, 197, 197, 203, 203, 210, 210], "q = (0, 1/2, 0)": [22, 22, 26, 26, 39, 39, 50, 50, 55, 55, 58, 58, 68, 68, 70, 70, 71, 71, 77, 77, 81, 81, 85, 85, 91, 91, 92, 92, 103, 103, 119, 119, 121, 121, 136, 136, 139, 139, 143, 143, 189, 189, 197, 197, 203, 203, 210, 210], "q = (1/2, 0, 0)": [26, 26, 43, 43, 45, 45, 46, 46, 52, 52, 55, 55, 63, 63, 64, 64, 71, 71, 72, 72, 79, 79, 84, 84, 89, 89, 96, 96, 108, 108, 113, 113, 121, 121, 127, 127, 150, 150, 152, 152, 193, 193, 193, 193, 209, 209, 210, 210], "q = (1/2, 0, 1/2)": [28, 28, 42, 42, 45, 45, 46, 46, 52, 52, 53, 53, 63, 63, 66, 66, 70, 70, 74, 74, 83, 83, 85, 85, 88, 88, 91, 91, 110, 110, 110, 110, 123, 123, 126, 126, 151, 151, 151, 151, 193, 193, 193, 193, 209, 209, 210, 210], "q = (1/2, 1/2, 0)": [36, 36, 39, 39, 49, 49, 51, 51, 56, 56, 58, 58, 62, 62, 63, 63, 71, 71, 72, 72, 81, 81, 82, 82, 92, 92, 92, 92, 106, 106, 111, 111, 122, 122, 126, 126, 151, 151, 152, 152, 192, 192, 192, 192, 209, 209, 210, 210], "q = (1/2, 1/2, 1/2)": [36, 36, 36, 36, 50, 50, 50, 50, 56, 56, 56, 56, 63, 63, 63, 63, 71, 71, 71, 71, 81, 81, 81, 81, 94, 94, 94, 94, 106, 106, 106, 106, 124, 124, 124, 124, 152, 152, 152, 152, 192, 192, 192, 192, 210, 210, 210, 210]}, "dispersion_cm-1": {"(ζ, 0, 0)": {"ζ = 0": [0, 0, 0, 26, 30, 40, 41, 44, 56, 57, 59, 61, 65, 65, 66, 66, 69, 76, 79, 80, 83, 83, 87, 87, 88, 94, 94, 98, 100, 102, 118, 121, 122, 125, 134, 135, 138, 139, 140, 143, 189, 189, 198, 198, 202, 203, 209, 209], "ζ = 1/4*": [12, 24, 30, 31, 38, 43, 44, 47, 50, 55, 57, 59, 62, 63, 64, 69, 70, 72, 74, 79, 82, 86, 86, 87, 87, 89, 91, 99, 102, 110, 112, 117, 119, 124, 128, 131, 144, 145, 147, 150, 191, 191, 197, 198, 201, 201, 212, 212], "ζ = 1/2": [26, 26, 43, 43, 45, 45, 46, 46, 52, 52, 55, 55, 63, 63, 64, 64, 71, 71, 72, 72, 79, 79, 84, 84, 89, 89, 96, 96, 108, 108, 113, 113, 121, 121, 127, 127, 150, 150, 152, 152, 193, 193, 193, 193, 209, 209, 210, 210]}, "(0, ζ, 0)": {"ζ = 0": [0, 0, 0, 26, 30, 40, 44, 45, 56, 57, 59, 61, 61, 65, 66, 66, 70, 76, 79, 80, 83, 83, 87, 87, 88, 94, 95, 100, 102, 111, 113, 118, 122, 124, 135, 137, 138, 139, 141, 143, 189, 189, 198, 198, 203, 203, 209, 210], "ζ = 1/4*": [12, 16, 28, 30, 33, 35, 46, 48, 54, 54, 60, 60, 62, 65, 66, 69, 70, 76, 79, 79, 82, 83, 86, 87, 89, 90, 92, 98, 101, 109, 116, 119, 122, 123, 135, 136, 138, 140, 141, 144, 189, 189, 197, 198, 203, 203, 209, 210], "ζ = 1/2": [22, 22, 26, 26, 39, 39, 50, 50, 55, 55, 58, 58, 68, 68, 70, 70, 71, 71, 77, 77, 81, 81, 85, 85, 91, 91, 92, 92, 103, 103, 119, 119, 121, 121, 136, 136, 139, 139, 143, 143, 189, 189, 197, 197, 203, 203, 210, 210]}, "(0, 0, ζ)": {"ζ = 0": [0, 0, 0, 26, 30, 40, 41, 44, 56, 57, 59, 61, 61, 65, 66, 69, 69, 76, 79, 80, 83, 83, 87, 87, 89, 94, 97, 98, 100, 112, 113, 118, 122, 124, 134, 135, 138, 140, 143, 146, 189, 189, 198, 198, 202, 204, 209, 211], "ζ = 1/4*": [9, 13, 18, 24, 31, 36, 37, 49, 56, 56, 59, 60, 61, 64, 64, 68, 70, 76, 76, 81, 82, 84, 87, 87, 89, 92, 97, 97, 104, 111, 114, 117, 122, 124, 134, 135, 138, 141, 142, 145, 189, 189, 198, 198, 202, 203, 210, 210], "ζ = 1/2": [17, 17, 24, 24, 30, 30, 43, 43, 56, 56, 59, 59, 62, 62, 66, 66, 73, 73, 79, 79, 83, 83, 87, 87, 90, 90, 97, 97, 109, 109, 116, 116, 123, 123, 135, 135, 140, 140, 143, 143, 189, 189, 198, 198, 203, 203, 210, 210]}}, "density_of_states": {"bin_width_cm-1": 20, "percent_of_modes": [1, 9, 15, 18, 16, 9, 8, 8, 0, 9, 8]}, "mean_frequency_cm-1": 102, "mean_frequency_by_element_cm-1": {"Rb": 73, "As": 132}, "debye_temperature_of_the_mean_frequency_K": 196, "widest_gap_cm-1": 37, "branch_groups": [{"branches": 40, "range_cm-1": [0, 152], "kinetic_energy_percent": {"Rb": 60, "As": 40}}, {"branches": 8, "range_cm-1": [189, 212], "kinetic_energy_percent": {"As": 99}}], "zero_point_energy_meV_per_atom": 19.0, "vibrational_free_energy_meV_per_atom": {"50 K": 17, "100 K": 9, "200 K": -22, "298 K": -65, "600 K": -242, "1000 K": -535}, "vibrational_entropy_J_per_K_mol_atoms": {"50 K": 9.7, "100 K": 21.8, "200 K": 37.2, "298 K": 46.8, "600 K": 64.0, "1000 K": 76.7}, "isochoric_heat_capacity_J_per_K_mol_atoms": {"50 K": 13.7, "100 K": 20.4, "200 K": 23.6, "298 K": 24.3, "600 K": 24.8, "1000 K": 24.9}, "isochoric_specific_heat_at_298_K_J_per_g_K": 0.303, "mean_on_site_force_constant_N_per_m": {"Rb": 30, "As": 92}, "rms_displacement_along_one_axis_at_298_K_Å": {"Rb": 0.177, "As": 0.141}, "rms_displacement_along_one_axis_at_0_K_Å": {"Rb": 0.058, "As": 0.049}, "rms_displacement_by_axis_at_298_K_Å": {"Rb": {"a": 0.162, "b": 0.2, "c": 0.168}, "As": {"a": 0.139, "b": 0.147, "c": 0.136}}}, "ground_state": {"method": "r²SCAN+rVV10", "program": "dft", "energy_above_hull_meV_per_atom": 0, "magnetic_order": "none"}, "notes_on_the_results": {"notes": ["For the interpolation, each force constant, apart from the dipoles' part, which is summed by Ewald's method, is shared among its pair's periodic images, with weights that fall as the seventh power of their distance, and the shares are then adjusted to meet Born and Huang's conditions of rotational invariance and zero stress. That leaves the modes at the superlattice's own wavevectors as they were calculated.", "The zone's boundary is listed only where a wave doubles the cell. The softest mode there has 54% of its kinetic energy on Rb and 46% on As, and moves the atoms mostly along b.", "The dispersion's lines are in the reciprocal axes of the conventional cell, and run from Γ up to the wave that doubles the primitive cell. A point with * is interpolated, which is least sure for the lowest branches, and can make a real mode imaginary, or an imaginary one real. At ζ = 0 the longitudinal modes have their shift for that direction.", "The remaining notes are on the crystal's structure and ground state.", "At its size, the gap in r²SCAN+rVV10 is typically 20 to 40% too narrow, by our tests, and can be under half the real one."]}, "run_times": {"this_property": ["r²SCAN+rVV10 single point, 109 runs: from 29 s (16 atoms, 128 k-points) to 4.0 min (32 atoms, 64 k-points) on 16 vCPUs, summing to 2.5 h.", "r²SCAN DFPT permittivity and Born charges with their ground state (16 atoms, 48 k-points, further k-points of its own for the field's response): 3.3 min on 4 vCPUs (Intel Xeon 6975P-C).", "phonopy, phonon spectrum and thermal properties from given force constants (16 atoms): 3 s on 4 vCPUs (AMD EPYC).", "phonopy, phonon spectrum and thermal properties from given force constants (16 atoms): 19 s on 1 vCPU (Intel Xeon).", "phonopy, phonon density of states from given force constants (16 atoms): 3 s on 1 vCPU (Intel Xeon).", "phonopy, phonon dispersion from given force constants (16 atoms): 1 s on 1 vCPU (Intel Xeon).", "Together these used 41 vCPU-hours."]}}